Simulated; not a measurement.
{"formula": "FeRh3Ir4", "space_group": "C2/m", "property": "relaxed structure and formation energy", "method": {"name": "r²SCAN", "program": "dft", "known_error": "On magnetic metals in our tests, it missed measured formation enthalpies by 0.08 eV per atom and volumes by 2% on average. Its competing phases and elements may have used any of our builds. Put on one zero, their energies agreed within 0.13 meV per atom in nine of ten, but about one magnetic run in fifty ended in another state."}, "notes": ["A learned potential took the relaxation's first steps, and DFT finished it. No distortion of lower symmetry was looked for, except any that an order of spins or orbitals brings, so the crystal may be unstable against one.", "The values with spin–orbit coupling rest on a further run, with no atom moved and the spins started along c. All the others leave it out.", "The hull is built from a list of measured and predicted phases of these elements, in the same method. Most of those were relaxed by a learned potential and then loosely by DFT, which in a few left the potential's cell as it was.", "In our tests the cohesive energies of 22 transition metals missed by 0.4 eV per atom on average, and a compound carries its elements' errors in proportion.", "The states at the Fermi level are averaged over about 0.1 eV.", "A label such as Rh1 counts that element's sites, in the structure's order.", "The formation energy is relative to ferromagnetic bcc Fe, fcc Rh and fcc Ir.", "Our list of phases has no other structure of this formula, so none was compared.", "r²SCAN puts the magnetic metals Cr, Fe and Co too low in energy beside many of their compounds, so one that has been made can seem unstable, most of all where that element is among its competing phases. In our tests, the formation energies of CoSb, Co₂P, Zr₂Co, HfCo₂, FeGe, FeSi and Cr₃Si lay about 0.1 to 0.2 eV per atom above measured ones, but those of Pt's alloys with Cr or Fe (CrPt₃, FePt, FePt₃ and Fe₃Pt) lay about as far below.", "r²SCAN can give a metal moments that are too large, or that the real one lacks, and can choose the wrong order."], "values": {"formation_energy_eV_per_atom": -0.054, "energy_above_hull_meV_per_atom": 26, "cohesive_energy_eV_per_atom": 6.24, "band_gap_eV": 0.0, "states_at_fermi_level_per_eV_per_atom": 0.98, "unenhanced_sommerfeld_coefficient_mJ_per_K2_per_mol_of_atoms": 2.31, "density_g_per_cm3": 16.99, "volume_Å3_per_atom": 13.84, "magnetic_order": "antiferromagnetic", "kind_of_order_is_decided_in_this_method": true, "net_moment_μB_per_formula_unit": 0.0, "formation_energy_with_spin_orbit_eV_per_atom": -0.062, "band_gap_with_spin_orbit_eV": 0.0, "states_at_fermi_level_with_spin_orbit_per_eV_per_atom": 0.99, "dimensions_of_bonding": 3, "is_polar": false, "nearest_neighbours_Å": {"Fe–Ir": 2.65, "Rh–Ir": 2.67}, "neighbours": {"Fe": "6 Ir (4 at 2.65 and 2 at 2.70 Å), 4 Rh at 2.70 Å and 2 Fe at 2.70 Å [cuboctahedron]", "Rh1": "6 Ir (4 at 2.67 and 2 at 2.68 Å), 4 Fe at 2.70 Å and 2 Rh at 2.70 Å [cuboctahedron]", "Rh2": "6 Ir at 2.68 to 2.74 Å and 6 Rh (2 at 2.69, 2 at 2.70 and 2 at 2.71 Å) [cuboctahedron]", "Ir1": "5 Rh (2 at 2.67, 1 at 2.68 and 2 at 2.71 Å), 6 Ir at 2.70 Å and 1 Fe at 2.70 Å [anticuboctahedron]", "Ir2": "2 Fe at 2.65 Å, 4 Rh (1 at 2.68, 2 at 2.70 and 1 at 2.74 Å) and 6 Ir at 2.70 Å [anticuboctahedron]"}, "lowest_mixture_of_other_formulas": [{"formula": "RhIr2", "space_group": "Immm", "share_of_atoms": 0.75, "formation_energy_eV_per_atom": -0.027, "structure_is_from": "Alexandria"}, {"formula": "FeRh", "space_group": "Pm-3m", "share_of_atoms": 0.25, "formation_energy_eV_per_atom": -0.235, "structure_is_from": "the Materials Project"}], "energy_above_that_mixture_meV_per_atom": 26}, "structure": {"cell": {"a": 18.11, "b": 2.704, "c": 4.673, "beta": 104.55}, "sites": [["Fe", "2a", 0, 0, 0], ["Rh", "2d", 0, 0.5, 0.5], ["Rh", "4i", 0.2489, 0, 0.2496], ["Ir", "4i", 0.1246, 0, 0.4617], ["Ir", "4i", 0.3772, 0, 0.04]], "relaxed_in": "r²SCAN", "before_relaxation": {"source": "a calculated one from the Alexandria database", "space_group": "C2/m", "cell": {"a": 18.26, "b": 2.726, "c": 4.712, "beta": 104.73}, "sites": [["Fe", "2a", 0, 0, 0], ["Rh", "2d", 0, 0.5, 0.5], ["Rh", "4i", 0.2492, 0, 0.2493], ["Ir", "4i", 0.1242, 0, 0.4593], ["Ir", "4i", 0.378, 0, 0.0401]]}}, "run_times": {"relaxation_and_ground_state": ["The learned potential PET-OMat, first guess at the structure, which DFT may not use (8 atoms): 13 s on 4 vCPUs (AMD EPYC).", "r²SCAN single point, 2 runs (8 atoms): 10 s (80 k-points, spin-polarised) and 12 s (405 k-points, light settings) on 4 vCPUs (AMD EPYC).", "r²SCAN single point, 15 runs (spin-polarised): from 8 s (8 atoms, 405 k-points, light settings) to 1.9 min (32 atoms, 180 k-points, light settings) on 16 vCPUs (AMD EPYC), summing to 8.1 min.", "r²SCAN relaxation, 5 runs (spin-polarised): from 11 s (8 atoms, 405 k-points, 5 steps) to 68 s (16 atoms, 480 k-points, 4 steps) on 16 vCPUs (AMD EPYC), summing to 2.9 min.", "r²SCAN single point with band energies (16 atoms, 480 k-points, bands at 315 k-points, spin-polarised): 1.7 min on 16 vCPUs (AMD EPYC).", "r²SCAN single point with density of states (16 atoms, 135 k-points, 1,080-point k-mesh for the density of states, spin-polarised): 30 s on 16 vCPUs (AMD EPYC).", "r²SCAN+SOC single point with density of states (16 atoms, 135 k-points, 1,080-point k-mesh for the density of states): 2.6 min on 16 vCPUs (AMD EPYC).", "Together these used 4.2 vCPU-hours."]}}